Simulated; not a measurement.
{"formula": "Mg2Tl", "space_group": "P-62m", "property": "relaxed structure and formation energy", "method": {"name": "r²SCAN", "program": "our DFT code", "known_error": "On alloys and other crystals with few anions or none in our tests, it missed measured formation enthalpies by 0.05 eV per atom and volumes by 1.5% on average. Its competing phases and elements may have used one too. Put on one zero, their energies agreed within 0.13 meV per atom in nine of ten, but about one magnetic run in fifty ended in another state."}, "notes": ["A learned potential took the relaxation's first steps, and DFT finished it. No distortion of lower symmetry was looked for, except any that an order of spins or orbitals brings, so the crystal may be unstable against one.", "The values with spin–orbit coupling rest on a further run, with no atom moved. All the others leave it out. In our tests on six compounds, our DFT code and VASP differed by 0.01 eV per atom on average in the coupling's effect on the formation energy.", "The hull is built from a list of measured and predicted phases of these elements, in the same method. Most of those were relaxed by a learned potential and then loosely by DFT, which in a few left the potential's cell as it was.", "Without spin–orbit coupling, which lowers free atoms of Tl, Pb, Bi and Po, the cohesive energy is too high.", "The states at the Fermi level are averaged over about 0.1 eV.", "A label such as Mg1 counts that element's sites, in the structure's order.", "The formation energy is relative to hcp Mg and hcp Tl.", "Our list of phases has no other structure of this formula, so none was compared.", "The relaxed crystal is itself among the listed phases, one from the Materials Project."], "values": {"formation_energy_eV_per_atom": -0.06, "energy_above_hull_meV_per_atom": 0, "cohesive_energy_eV_per_atom": 1.9, "band_gap_eV": 0.0, "states_at_fermi_level_per_eV_per_atom": 0.34, "unenhanced_sommerfeld_coefficient_mJ_per_K2_per_mol_of_atoms": 0.8, "density_g_per_cm3": 6.08, "volume_Å3_per_atom": 23.02, "magnetic_order": "none", "formation_energy_with_spin_orbit_eV_per_atom": -0.1, "band_gap_with_spin_orbit_eV": 0.0, "states_at_fermi_level_with_spin_orbit_per_eV_per_atom": 0.34, "dimensions_of_bonding": 3, "is_polar": false, "nearest_neighbours_Å": {"Mg–Tl": 2.93}, "neighbours": {"Mg1": "5 Tl (1 at 3.05 and 4 at 3.13 Å) and 8 Mg (4 at 3.30, 2 at 3.31 and 2 at 3.63 Å)", "Mg2": "4 Tl at 2.93 Å and 8 Mg (4 at 3.30, 2 at 3.31 and 2 at 3.63 Å)", "Tl1": "9 Mg (6 at 2.93 and 3 at 3.05 Å)", "Tl2": "9 Mg (3 at 2.93 and 6 at 3.13 Å) and 2 Tl at 3.63 Å"}, "lowest_mixture_of_other_formulas": [{"formula": "Mg5Tl2", "space_group": "Ibam", "share_of_atoms": 0.614, "formation_energy_eV_per_atom": -0.059, "structure_is_from": "the Materials Project"}, {"formula": "Mg13Tl9", "space_group": "P-3m1", "share_of_atoms": 0.386, "formation_energy_eV_per_atom": -0.05, "structure_is_by_analogy": true}], "energy_above_that_mixture_meV_per_atom": -4}, "measured": ["Measured on Mg2Tl (Fe2P type, P-62m): density 6.05 g/cm³ (powder, X-ray density)."], "structure": {"cell": {"a": 8.116, "c": 3.633}, "sites": [["Mg", "3f", 0.3762, 0, 0], ["Mg", "3g", 0.7171, 0, 0.5], ["Tl", "1a", 0, 0, 0], ["Tl", "2d", "1/3", "2/3", 0.5]], "relaxed_in": "r²SCAN", "before_relaxation": {"source": "a calculated one from the Materials Project", "space_group": "P-62m", "cell": {"a": 8.055, "c": 3.698}, "sites": [["Mg", "3f", 0.3786, 0, 0], ["Mg", "3g", 0.721, 0, 0.5], ["Tl", "1a", 0, 0, 0], ["Tl", "2d", "1/3", "2/3", 0.5]]}}, "notes_on_the_results": {"notes": ["No moments survive from a start with parallel spins."]}, "run_times": {"relaxation_and_ground_state": ["Our DFT code, r²SCAN single point, 4 runs (9 atoms): from 10 s (250 k-points, light settings) to 26 s (63 k-points, spin-polarised) on 4 vCPUs, summing to 78 s.", "Our DFT code, r²SCAN relaxation, 2 runs (9 atoms): 9 s (275 k-points, 5 steps) and 16 s (504 k-points, 7 steps) on 16 vCPUs (AMD EPYC).", "Our DFT code, r²SCAN single point with band energies (9 atoms, 275 k-points, bands at 108 k-points): 10 s on 16 vCPUs (AMD EPYC).", "Our DFT code, r²SCAN single point with density of states (9 atoms, 128 k-points, 1,024-point k-mesh for the density of states): 19 s on 4 vCPUs (AMD EPYC).", "Our DFT code, r²SCAN+SOC single point with density of states (9 atoms, 128 k-points, 1,024-point k-mesh for the density of states): 32 s on 16 vCPUs (AMD EPYC).", "Together these used 24 vCPU-minutes."]}}